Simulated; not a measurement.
{"formula": "YNiAl", "space_group": "Pnma", "property": "plasma frequency and Fermi velocity", "method": {"name": "r²SCAN", "program": "The DFT code and BoltzTraP2 26.3.1", "known_error": "In our tests on 28 metals, its plasma frequencies missed the measured ones by 13% in the median and were mostly too high, most of all in the magnets Fe and FeSn, at 1.7 and 2.6 times the measured."}, "notes": ["BoltzTraP2 interpolated the bands from 1134 irreducible k-points. The sums over the Fermi surface are at 300 K, without spin–orbit coupling. The plasma frequency is Drude's, unscreened. All electrons are taken to have one mean free path λ, which isn't calculated. Correlations that make electrons heavier are left out."], "values": {"plasma_frequency_eV": 3.22, "rms_fermi_velocity_1e5_m_per_s": 3.72, "resistivity_times_mean_free_path_1e-16_ohm_m2": 19.6, "lowest_plasma_frequency_eV": 2.62, "highest_plasma_frequency_eV": 3.63, "resistivity_times_mean_free_path_along_best_axis_1e-16_ohm_m2": 16.4, "resistivity_times_mean_free_path_along_worst_axis_1e-16_ohm_m2": 25.0}, "structure": {"cell": {"a": 6.704, "b": 4.261, "c": 7.568}, "sites": [["Y", "4c", 0.036, 0.25, 0.1758], ["Ni", "4c", 0.2755, 0.25, 0.8769], ["Al", "4c", 0.1377, 0.25, 0.5602]], "relaxed_in": "r²SCAN", "starting_structure": "a calculated one from the Alexandria database"}, "ground_state": {"method": "r²SCAN", "program": "dft", "energy_above_hull_meV_per_atom": 0, "magnetic_order": "none"}, "notes_on_the_results": {"notes": ["The plasma frequency is 3.63 eV along b, 3.34 along a and 2.62 along c, with a root mean square of 3.22. On their own k-mesh, these sums have 0.52 states per eV and atom at the Fermi level.", "The resistivity times λ is 16.4 × 10⁻¹⁶ Ω m² along b, 19.0 along a and 25.0 along c, with a harmonic mean of 19.6."]}, "run_times": {"this_property": ["r²SCAN single point with band energies, 7 runs (12 atoms, 224 k-points): from 10 s (bands at 69 k-points) to 27 s (bands at 1,134 k-points) on 16 vCPUs (AMD EPYC), summing to 1.9 min.", "BoltzTraP2, band interpolation and Boltzmann transport, 4 runs (12 atoms, 8 bands): from 2 s (69 irreducible k-points) to 6 s (1,134 irreducible k-points) on 4 vCPUs (AMD EPYC), summing to 15 s.", "Together these used 31 vCPU-minutes."]}}